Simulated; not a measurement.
{"material": "amorphous Hf₂Y₂O₇ on GaN", "family": "amorphous insulators on GaN and silicon carbide", "design": {"channel": "GaN", "host": "Y", "guest": "Hf", "share": 0.5, "nitrogen": 0}, "what": "one periodic stack of partly crystallised Hf₂Y₂O₇ and GaN(0001), with two interfaces", "formula": "Ga120Hf18Y18H18N120O72", "method": "Quenched from the melt with the learned potential PET-MAD, and partly relaxed in r²SCAN with the channel's inner planes held. The barriers use this stack's line-up, HSE06 edges for the channel, and dielectric-dependent PBE0 edges for the vibrating glass. The channel is two mirrored halves, whose backs are capped with hydrogen and face each other across a gap.", "check_against_measurements": {"summary": "Barriers for holes were compared with 18 photoemission values from three groups, mostly of simple oxides on GaN. A change of insulator within one group's values was 0.63 eV off, against 1.03 eV for predicting no change, but among the metal oxides alone it was hardly better than predicting no change. Barriers for electrons failed the same check (1.6 eV off, no better than no change), and oxynitrides, the interface's own dipole and the other properties are unchecked.", "properties": {"barrier for holes": {"bar": "missed, with an error in a change of 0.63 eV, where 0.5 was allowed and predicting no change gives 1.03", "least_change_taken_as_resolved": "0.65 eV"}}, "failed": {"barrier for electrons": "an error in a change of 1.63 eV, against a bar of 0.50 and 1.60 for predicting no change"}}, "known_limit": "Against 12 measured cases on GaN and SiC, ten of this method's conduction edges were within about 0.8 eV, as often high as low. MgO's was about 3 eV too low, and that of an oxide of Al and Ti 1.5 eV too high. So a change in the barrier for electrons between insulators was no better than predicting none.", "caveats": ["By our own rule, a cell is partly crystallised if its cations' strongest Bragg peak is over half a perfect crystal's. Glassy ones have 0.15 to 0.4 of it, and some lie between.", "The hybrid's gaps of these glasses can miss those of real films by about 2 eV either way. Silica's is 9.9 eV against a measured 8.9 (Afanas'ev and Stesmans, 2000), and MgO's barriers on GaN are 2.3 eV for holes and 0.1 for electrons, against a measured 1.2 and 2.8 (Supardan and colleagues, 2019)."], "against_photoemission": "This very pair wasn't compared. In the check's HfO₂ on GaN, the barrier for holes is 0.31 eV above the median of 2 series of measurements (whose values span 1.3 eV). This design may miss by another amount.", "quench_ps": 13.8, "partly_crystallised": true, "strongest_bragg_peak_of_the_cations": 0.522, "barriers_ev": {"electrons": 1.76, "holes": 1.27}, "r2scan_gap_at_one_k_point_ev": 1.297, "largest_force_left_ev_angstrom": 0.09, "structure_from_learned_potential": {"lattice_angstrom": [[9.567, 5.524, 0.0], [-9.567, 5.524, 0.0], [0.0, 0.0, 44.845]], "sites_fractional": [["Ga", 0.006, 0.5, 0.6268], ["Ga", 0.1606, 0.8247, 0.6253], ["Ga", 0.9978, 0.9955, 0.626], ["Ga", 0.1733, 0.3399, 0.6252], ["Ga", 0.3366, 0.6716, 0.6259], ["Ga", 0.3347, 0.1681, 0.6259], ["Ga", 0.5048, 0.5032, 0.6255], ["Ga", 0.6716, 0.8365, 0.626], ["Ga", 0.5017, 0.9999, 0.6253], ["Ga", 0.6711, 0.3332, 0.6261], ["Ga", 0.8379, 0.665, 0.6263], ["Ga", 0.8369, 0.1659, 0.6263], ["N", 0.1687, 0.6634, 0.6106], ["N", 0.3321, 0.999, 0.6123], ["N", 0.1687, 0.1683, 0.612], ["N", 0.3404, 0.5049, 0.6112], ["N", 0.5043, 0.8359, 0.6115], ["N", 0.5039, 0.3346, 0.6125], ["N", 0.671, 0.6668, 0.6117], ["N", 0.8352, 0.0011, 0.6109], ["N", 0.6686, 0.1675, 0.6115], ["N", 0.8365, 0.4981, 0.6118], ["N", 0.9981, 0.8303, 0.6107], ["N", 0.0033, 0.3327, 0.6118], ["Ga", 0.1667, 0.6658, 0.5677], ["Ga", 0.3329, 0.9996, 0.5683], ["Ga", 0.1666, 0.1667, 0.5683], ["Ga", 0.3343, 0.5009, 0.5678], ["Ga", 0.5007, 0.8335, 0.568], ["Ga", 0.5007, 0.3336, 0.5681], ["Ga", 0.6676, 0.6669, 0.5681], ["Ga", 0.8336, 0.0002, 0.5679], ["Ga", 0.6671, 0.1669, 0.568], ["Ga", 0.834, 0.5, 0.5682], ["Ga", 0.9994, 0.8328, 0.5677], ["Ga", 0.0002, 0.3333, 0.5682], ["N", 0.0, 0.5, 0.5535], ["N", 0.1667, 0.8333, 0.5535], ["N", 0.0, 0.0, 0.5535], ["N", 0.1667, 0.3333, 0.5535], ["N", 0.3333, 0.6667, 0.5535], ["N", 0.3333, 0.1667, 0.5535], ["N", 0.5, 0.5, 0.5535], ["N", 0.6667, 0.8333, 0.5535], ["N", 0.5, 0.0, 0.5535], ["N", 0.6667, 0.3333, 0.5535], ["N", 0.8333, 0.6667, 0.5535], ["N", 0.8333, 0.1667, 0.5535], ["Ga", 0.0, 0.5, 0.5098], ["Ga", 0.1667, 0.8333, 0.5098], ["Ga", 0.0, 0.0, 0.5098], ["Ga", 0.1667, 0.3333, 0.5098], ["Ga", 0.3333, 0.6667, 0.5098], ["Ga", 0.3333, 0.1667, 0.5098], ["Ga", 0.5, 0.5, 0.5098], ["Ga", 0.6667, 0.8333, 0.5098], ["Ga", 0.5, 0.0, 0.5098], ["Ga", 0.6667, 0.3333, 0.5098], ["Ga", 0.8333, 0.6667, 0.5098], ["Ga", 0.8333, 0.1667, 0.5098], ["N", 0.1667, 0.6667, 0.4955], ["N", 0.3333, 1.0, 0.4955], ["N", 0.1667, 0.1667, 0.4955], ["N", 0.3333, 0.5, 0.4955], ["N", 0.5, 0.8333, 0.4955], ["N", 0.5, 0.3333, 0.4955], ["N", 0.6667, 0.6667, 0.4955], ["N", 0.8333, 1.0, 0.4955], ["N", 0.6667, 0.1667, 0.4955], ["N", 0.8333, 0.5, 0.4955], ["N", 0.0, 0.8333, 0.4955], ["N", 1.0, 0.3333, 0.4955], ["Ga", 0.1667, 0.6667, 0.4519], ["Ga", 0.3333, 1.0, 0.4519], ["Ga", 0.1667, 0.1667, 0.4519], ["Ga", 0.3333, 0.5, 0.4519], ["Ga", 0.5, 0.8333, 0.4519], ["Ga", 0.5, 0.3333, 0.4519], ["Ga", 0.6667, 0.6667, 0.4519], ["Ga", 0.8333, 1.0, 0.4519], ["Ga", 0.6667, 0.1667, 0.4519], ["Ga", 0.8333, 0.5, 0.4519], ["Ga", 0.0, 0.8333, 0.4519], ["Ga", 1.0, 0.3333, 0.4519], ["N", 0.0, 0.5, 0.4376], ["N", 0.1667, 0.8333, 0.4376], ["N", 0.0, 0.0, 0.4376], ["N", 0.1667, 0.3333, 0.4376], ["N", 0.3333, 0.6667, 0.4376], ["N", 0.3333, 0.1667, 0.4376], ["N", 0.5, 0.5, 0.4376], ["N", 0.6667, 0.8333, 0.4376], ["N", 0.5, 0.0, 0.4376], ["N", 0.6667, 0.3333, 0.4376], ["N", 0.8333, 0.6667, 0.4376], ["N", 0.8333, 0.1667, 0.4376], ["Ga", 0.0, 0.5, 0.394], ["Ga", 0.1667, 0.8333, 0.394], ["Ga", 0.0, 0.0, 0.394], ["Ga", 0.1667, 0.3333, 0.394], ["Ga", 0.3333, 0.6667, 0.394], ["Ga", 0.3333, 0.1667, 0.394], ["Ga", 0.5, 0.5, 0.394], ["Ga", 0.6667, 0.8333, 0.394], ["Ga", 0.5, 0.0, 0.394], ["Ga", 0.6667, 0.3333, 0.394], ["Ga", 0.8333, 0.6667, 0.394], ["Ga", 0.8333, 0.1667, 0.394], ["N", 0.1667, 0.6667, 0.3797], ["N", 0.3333, 1.0, 0.3797], ["N", 0.1667, 0.1667, 0.3797], ["N", 0.3333, 0.5, 0.3797], ["N", 0.5, 0.8333, 0.3797], ["N", 0.5, 0.3333, 0.3797], ["N", 0.6667, 0.6667, 0.3797], ["N", 0.8333, 1.0, 0.3797], ["N", 0.6667, 0.1667, 0.3797], ["N", 0.8333, 0.5, 0.3797], ["N", 0.0, 0.8333, 0.3797], ["N", 1.0, 0.3333, 0.3797], ["H", 0.3333, 1.0, 0.357], ["H", 0.1667, 0.1667, 0.357], ["H", 0.3333, 0.5, 0.357], ["H", 0.5, 0.8333, 0.357], ["H", 0.6667, 0.6667, 0.357], ["H", 0.6667, 0.1667, 0.357], ["H", 0.8333, 0.5, 0.357], ["H", 0.0, 0.8333, 0.357], ["H", 1.0, 0.3333, 0.357], ["Ga", 0.0038, 0.5039, 0.9997], ["Ga", 0.17, 0.8333, 0.0015], ["Ga", 0.9959, 0.9971, 0.0015], ["Ga", 0.1637, 0.3257, 0.9991], ["Ga", 0.3335, 0.6636, 0.9994], ["Ga", 0.3276, 0.162, 0.9978], ["Ga", 0.4977, 0.4975, 0.0093], ["Ga", 0.6682, 0.8416, 0.0017], ["Ga", 0.5029, 0.0055, 0.0008], ["Ga", 0.6718, 0.335, 0.0002], ["Ga", 0.8312, 0.6665, 0.9995], ["Ga", 0.8367, 0.1723, 0.0001], ["N", 0.17, 0.6653, 0.015], ["N", 0.3351, 0.004, 0.0146], ["N", 0.167, 0.1635, 0.0146], ["N", 0.3295, 0.4954, 0.0147], ["N", 0.497, 0.834, 0.0143], ["N", 0.4986, 0.3293, 0.0133], ["N", 0.664, 0.6683, 0.0147], ["N", 0.8339, 0.0049, 0.0155], ["N", 0.6692, 0.1694, 0.0152], ["N", 0.8346, 0.502, 0.0143], ["N", 0.9987, 0.8307, 0.0145], ["N", 0.0046, 0.3371, 0.0141], ["Ga", 0.1668, 0.6661, 0.058], ["Ga", 0.3336, 0.0007, 0.0579], ["Ga", 0.1672, 0.1664, 0.0578], ["Ga", 0.3302, 0.4995, 0.0588], ["Ga", 0.499, 0.8334, 0.0578], ["Ga", 0.4996, 0.3297, 0.0585], ["Ga", 0.6688, 0.669, 0.059], ["Ga", 0.834, 0.0016, 0.0584], ["Ga", 0.6674, 0.1666, 0.0581], ["Ga", 0.8341, 0.5004, 0.0577], ["Ga", 0.0002, 0.8331, 0.0578], ["Ga", 0.0005, 0.3339, 0.0576], ["N", 0.0, 0.5, 0.0722], ["N", 0.1667, 0.8333, 0.0722], ["N", 0.0, 0.0, 0.0722], ["N", 0.1667, 0.3333, 0.0722], ["N", 0.3333, 0.6667, 0.0722], ["N", 0.3333, 0.1667, 0.0722], ["N", 0.5, 0.5, 0.0722], ["N", 0.6667, 0.8333, 0.0722], ["N", 0.5, 0.0, 0.0722], ["N", 0.6667, 0.3333, 0.0722], ["N", 0.8333, 0.6667, 0.0722], ["N", 0.8333, 0.1667, 0.0722], ["Ga", 0.0, 0.5, 0.1158], ["Ga", 0.1667, 0.8333, 0.1158], ["Ga", 0.0, 0.0, 0.1158], ["Ga", 0.1667, 0.3333, 0.1158], ["Ga", 0.3333, 0.6667, 0.1158], ["Ga", 0.3333, 0.1667, 0.1158], ["Ga", 0.5, 0.5, 0.1158], ["Ga", 0.6667, 0.8333, 0.1158], ["Ga", 0.5, 0.0, 0.1158], ["Ga", 0.6667, 0.3333, 0.1158], ["Ga", 0.8333, 0.6667, 0.1158], ["Ga", 0.8333, 0.1667, 0.1158], ["N", 0.1667, 0.6667, 0.1301], ["N", 0.3333, 1.0, 0.1301], ["N", 0.1667, 0.1667, 0.1301], ["N", 0.3333, 0.5, 0.1301], ["N", 0.5, 0.8333, 0.1301], ["N", 0.5, 0.3333, 0.1301], ["N", 0.6667, 0.6667, 0.1301], ["N", 0.8333, 1.0, 0.1301], ["N", 0.6667, 0.1667, 0.1301], ["N", 0.8333, 0.5, 0.1301], ["N", 0.0, 0.8333, 0.1301], ["N", 1.0, 0.3333, 0.1301], ["Ga", 0.1667, 0.6667, 0.1737], ["Ga", 0.3333, 1.0, 0.1737], ["Ga", 0.1667, 0.1667, 0.1737], ["Ga", 0.3333, 0.5, 0.1737], ["Ga", 0.5, 0.8333, 0.1737], ["Ga", 0.5, 0.3333, 0.1737], ["Ga", 0.6667, 0.6667, 0.1737], ["Ga", 0.8333, 1.0, 0.1737], ["Ga", 0.6667, 0.1667, 0.1737], ["Ga", 0.8333, 0.5, 0.1737], ["Ga", 0.0, 0.8333, 0.1737], ["Ga", 1.0, 0.3333, 0.1737], ["N", 0.0, 0.5, 0.188], ["N", 0.1667, 0.8333, 0.188], ["N", 0.0, 0.0, 0.188], ["N", 0.1667, 0.3333, 0.188], ["N", 0.3333, 0.6667, 0.188], ["N", 0.3333, 0.1667, 0.188], ["N", 0.5, 0.5, 0.188], ["N", 0.6667, 0.8333, 0.188], ["N", 0.5, 0.0, 0.188], ["N", 0.6667, 0.3333, 0.188], ["N", 0.8333, 0.6667, 0.188], ["N", 0.8333, 0.1667, 0.188], ["Ga", 0.0, 0.5, 0.2317], ["Ga", 0.1667, 0.8333, 0.2317], ["Ga", 0.0, 0.0, 0.2317], ["Ga", 0.1667, 0.3333, 0.2317], ["Ga", 0.3333, 0.6667, 0.2317], ["Ga", 0.3333, 0.1667, 0.2317], ["Ga", 0.5, 0.5, 0.2317], ["Ga", 0.6667, 0.8333, 0.2317], ["Ga", 0.5, 0.0, 0.2317], ["Ga", 0.6667, 0.3333, 0.2317], ["Ga", 0.8333, 0.6667, 0.2317], ["Ga", 0.8333, 0.1667, 0.2317], ["N", 0.1667, 0.6667, 0.2459], ["N", 0.3333, 1.0, 0.2459], ["N", 0.1667, 0.1667, 0.2459], ["N", 0.3333, 0.5, 0.2459], ["N", 0.5, 0.8333, 0.2459], ["N", 0.5, 0.3333, 0.2459], ["N", 0.6667, 0.6667, 0.2459], ["N", 0.8333, 1.0, 0.2459], ["N", 0.6667, 0.1667, 0.2459], ["N", 0.8333, 0.5, 0.2459], ["N", 0.0, 0.8333, 0.2459], ["N", 1.0, 0.3333, 0.2459], ["H", 0.3333, 1.0, 0.2687], ["H", 0.1667, 0.1667, 0.2687], ["H", 0.3333, 0.5, 0.2687], ["H", 0.5, 0.8333, 0.2687], ["H", 0.6667, 0.6667, 0.2687], ["H", 0.6667, 0.1667, 0.2687], ["H", 0.8333, 0.5, 0.2687], ["H", 0.0, 0.8333, 0.2687], ["H", 1.0, 0.3333, 0.2687], ["O", 0.192, 0.1441, 0.7742], ["Hf", 0.0127, 0.2377, 0.8699], ["Hf", 0.1244, 0.1105, 0.9312], ["O", 0.1956, 0.2674, 0.9007], ["O", 0.3971, 0.3419, 0.8216], ["O", 0.6845, 0.8227, 0.6662], ["O", 0.3313, 0.5091, 0.7874], ["O", 0.1881, 0.3914, 0.8513], ["Y", 0.0386, 0.7188, 0.8178], ["Y", 0.366, 0.8311, 0.9339], ["O", 0.093, 0.9359, 0.9067], ["O", 0.6689, 0.3294, 0.959], ["O", 0.2157, 0.6946, 0.7919], ["O", 0.6481, 0.6283, 0.7804], ["Y", 0.5789, 0.1701, 0.866], ["Y", 0.2161, 0.4609, 0.9255], ["O", 0.5522, 0.8332, 0.9074], ["Hf", 0.8569, 0.4908, 0.6932], ["O", 0.7297, 0.7087, 0.898], ["O", 0.3417, 0.181, 0.6685], ["O", 0.2041, 0.3657, 0.6664], ["Hf", 0.4974, 0.5421, 0.8106], ["O", 0.8442, 0.2184, 0.8474], ["O", 0.5026, 0.1784, 0.7178], ["Hf", 0.8422, 0.1832, 0.7488], ["O", 0.933, 0.0669, 0.9026], ["O", 0.6725, 0.8513, 0.9613], ["O", 0.4127, 0.0196, 0.9044], ["O", 0.9752, 0.796, 0.7772], ["O", 0.9988, 0.513, 0.9586], ["Hf", 0.3963, 0.8751, 0.8112], ["O", 0.187, 0.748, 0.9047], ["Y", 0.9957, 0.9738, 0.7502], ["O", 0.0266, 0.5212, 0.8356], ["O", 0.2216, 0.5177, 0.7266], ["O", 0.5084, 0.0252, 0.9598], ["O", 0.7149, 0.3755, 0.8455], ["Hf", 0.7365, 0.5283, 0.8741], ["O", 0.9999, 0.9935, 0.666], ["O", 0.6798, 0.0317, 0.727], ["O", 0.8396, 0.1981, 0.9597], ["O", 0.0013, 0.3568, 0.906], ["Hf", 0.8096, 0.6237, 0.7574], ["Hf", 0.5078, 0.1866, 0.9334], ["O", 0.3441, 0.6405, 0.9586], ["Hf", 0.6658, 0.1431, 0.6912], ["O", 0.3437, 0.675, 0.6667], ["Hf", 0.5528, 0.7177, 0.8722], ["Y", 0.9187, 0.8941, 0.8685], ["O", 0.6778, 0.4986, 0.7189], ["O", 0.3458, 0.3421, 0.7191], ["O", 0.5468, 0.3354, 0.8999], ["Y", 0.2076, 0.3457, 0.7558], ["Y", 0.3833, 0.3542, 0.8724], ["O", 0.5128, 0.5067, 0.6693], ["Hf", 0.3435, 0.5356, 0.6915], ["Hf", 0.8569, 0.37, 0.8144], ["O", 0.6868, 0.1862, 0.9105], ["Y", 0.221, 0.1161, 0.8206], ["O", 0.3436, 0.0141, 0.7985], ["Hf", 0.6929, 0.6882, 0.691], ["Hf", 0.5002, 0.3359, 0.6961], ["O", 0.3252, 0.1589, 0.9546], ["Y", 0.6173, 0.6612, 0.9382], ["Y", 0.3412, 0.0773, 0.7521], ["O", 0.5226, 0.6608, 0.7164], ["O", 0.0114, 0.0936, 0.8417], ["O", 0.0436, 0.3759, 0.7892], ["O", 0.9569, 0.6115, 0.7294], ["O", 0.3099, 0.8792, 0.7338], ["O", 0.0162, 0.1852, 0.732], ["O", 0.9913, 0.4891, 0.6673], ["O", 0.719, 0.8616, 0.8504], ["O", 0.5477, 0.8585, 0.7901], ["Y", 0.0059, 0.7169, 0.9325], ["O", 0.1421, 0.7987, 0.665], ["O", 0.8142, 0.1578, 0.6667], ["Y", 0.6288, 0.8252, 0.7496], ["O", 0.8852, 0.6825, 0.8534], ["O", 0.8477, 0.5167, 0.9086], ["O", 0.4991, 0.0111, 0.667], ["O", 0.8035, 0.7861, 0.73], ["Y", 0.1684, 0.6678, 0.7429], ["Y", 0.743, 0.0215, 0.9282], ["O", 0.9876, 0.0027, 0.9612], ["O", 0.1732, 0.3041, 0.9586], ["O", 0.4297, 0.5461, 0.9043], ["O", 0.8291, 0.0041, 0.7722], ["O", 0.1046, 0.9144, 0.8443], ["O", 0.6682, 0.3274, 0.6702], ["O", 0.186, 0.8227, 0.9617], ["O", 0.5758, 0.551, 0.8543], ["O", 0.8184, 0.6309, 0.6681], ["O", 0.3497, 0.1317, 0.8618], ["Hf", 0.2379, 0.9175, 0.8768], ["O", 0.805, 0.6643, 0.9594], ["Y", 0.7456, 0.0195, 0.8168], ["Y", 0.1331, 0.1673, 0.6891], ["Y", 0.2939, 0.9582, 0.6879], ["O", 0.8146, 0.3107, 0.72], ["O", 0.8505, 0.5215, 0.7905], ["O", 0.5509, 0.9983, 0.8397], ["O", 0.2624, 0.801, 0.8459], ["Hf", 0.1948, 0.5206, 0.8178], ["Hf", 0.8537, 0.3605, 0.9314], ["O", 0.1723, 0.0254, 0.72], ["O", 0.4162, 0.651, 0.8367], ["O", 0.7563, 0.2004, 0.7875]]}, "structure_after_r2scan": {"lattice_angstrom": [[9.567, 5.524, 0.0], [-9.567, 5.524, 0.0], [0.0, 0.0, 44.845]], "sites_fractional": [["Ga", 0.0025, 0.4992, 0.6261], ["Ga", 0.1586, 0.8248, 0.6249], ["Ga", 0.9963, 0.9962, 0.6254], ["Ga", 0.1708, 0.3391, 0.6251], ["Ga", 0.334, 0.6702, 0.6255], ["Ga", 0.3321, 0.1677, 0.6257], ["Ga", 0.502, 0.5023, 0.6255], ["Ga", 0.6694, 0.8352, 0.6254], ["Ga", 0.4987, 0.9991, 0.6249], ["Ga", 0.6679, 0.3322, 0.6259], ["Ga", 0.8348, 0.6641, 0.626], ["Ga", 0.8331, 0.1647, 0.6256], ["N", 0.1664, 0.6629, 0.6104], ["N", 0.3299, 0.999, 0.6119], ["N", 0.1672, 0.1686, 0.6116], ["N", 0.3381, 0.5041, 0.611], ["N", 0.502, 0.8351, 0.6113], ["N", 0.5015, 0.3342, 0.6123], ["N", 0.6683, 0.6656, 0.6114], ["N", 0.8329, 0.0005, 0.6105], ["N", 0.6655, 0.167, 0.6111], ["N", 0.8334, 0.4973, 0.6115], ["N", 0.9955, 0.8298, 0.6106], ["N", 0.0007, 0.332, 0.6116], ["Ga", 0.1665, 0.6658, 0.5676], ["Ga", 0.3326, 0.9998, 0.5682], ["Ga", 0.1665, 0.1669, 0.5682], ["Ga", 0.3341, 0.5008, 0.5678], ["Ga", 0.5004, 0.8335, 0.5679], ["Ga", 0.5004, 0.3336, 0.5682], ["Ga", 0.6673, 0.6667, 0.568], ["Ga", 0.8333, 0.0002, 0.5677], ["Ga", 0.6667, 0.1669, 0.5679], ["Ga", 0.8336, 0.4999, 0.5681], ["Ga", 0.999, 0.8327, 0.5677], ["Ga", 0.0, 0.3332, 0.5682], ["N", 0.0, 0.5, 0.5535], ["N", 0.1667, 0.8333, 0.5535], ["N", 0.0, 0.0, 0.5535], ["N", 0.1667, 0.3333, 0.5535], ["N", 0.3333, 0.6667, 0.5535], ["N", 0.3333, 0.1667, 0.5535], ["N", 0.5, 0.5, 0.5535], ["N", 0.6667, 0.8333, 0.5535], ["N", 0.5, 0.0, 0.5535], ["N", 0.6667, 0.3333, 0.5535], ["N", 0.8333, 0.6667, 0.5535], ["N", 0.8333, 0.1667, 0.5535], ["Ga", 0.0, 0.5, 0.5098], ["Ga", 0.1667, 0.8333, 0.5098], ["Ga", 0.0, 0.0, 0.5098], ["Ga", 0.1667, 0.3333, 0.5098], ["Ga", 0.3333, 0.6667, 0.5098], ["Ga", 0.3333, 0.1667, 0.5098], ["Ga", 0.5, 0.5, 0.5098], ["Ga", 0.6667, 0.8333, 0.5098], ["Ga", 0.5, 0.0, 0.5098], ["Ga", 0.6667, 0.3333, 0.5098], ["Ga", 0.8333, 0.6667, 0.5098], ["Ga", 0.8333, 0.1667, 0.5098], ["N", 0.1667, 0.6667, 0.4955], ["N", 0.3333, 1.0, 0.4955], ["N", 0.1667, 0.1667, 0.4955], ["N", 0.3333, 0.5, 0.4955], ["N", 0.5, 0.8333, 0.4955], ["N", 0.5, 0.3333, 0.4955], ["N", 0.6667, 0.6667, 0.4955], ["N", 0.8333, 1.0, 0.4955], ["N", 0.6667, 0.1667, 0.4955], ["N", 0.8333, 0.5, 0.4955], ["N", 0.0, 0.8333, 0.4955], ["N", 1.0, 0.3333, 0.4955], ["Ga", 0.1667, 0.6667, 0.4519], ["Ga", 0.3333, 1.0, 0.4519], ["Ga", 0.1667, 0.1667, 0.4519], ["Ga", 0.3333, 0.5, 0.4519], ["Ga", 0.5, 0.8333, 0.4519], ["Ga", 0.5, 0.3333, 0.4519], ["Ga", 0.6667, 0.6667, 0.4519], ["Ga", 0.8333, 1.0, 0.4519], ["Ga", 0.6667, 0.1667, 0.4519], ["Ga", 0.8333, 0.5, 0.4519], ["Ga", 0.0, 0.8333, 0.4519], ["Ga", 1.0, 0.3333, 0.4519], ["N", 0.0, 0.5, 0.4376], ["N", 0.1667, 0.8333, 0.4376], ["N", 0.0, 0.0, 0.4376], ["N", 0.1667, 0.3333, 0.4376], ["N", 0.3333, 0.6667, 0.4376], ["N", 0.3333, 0.1667, 0.4376], ["N", 0.5, 0.5, 0.4376], ["N", 0.6667, 0.8333, 0.4376], ["N", 0.5, 0.0, 0.4376], ["N", 0.6667, 0.3333, 0.4376], ["N", 0.8333, 0.6667, 0.4376], ["N", 0.8333, 0.1667, 0.4376], ["Ga", 0.0, 0.5, 0.394], ["Ga", 0.1667, 0.8333, 0.394], ["Ga", 0.0, 0.0, 0.394], ["Ga", 0.1667, 0.3333, 0.394], ["Ga", 0.3333, 0.6667, 0.394], ["Ga", 0.3333, 0.1667, 0.394], ["Ga", 0.5, 0.5, 0.394], ["Ga", 0.6667, 0.8333, 0.394], ["Ga", 0.5, 0.0, 0.394], ["Ga", 0.6667, 0.3333, 0.394], ["Ga", 0.8333, 0.6667, 0.394], ["Ga", 0.8333, 0.1667, 0.394], ["N", 0.1667, 0.6667, 0.3797], ["N", 0.3333, 1.0, 0.3797], ["N", 0.1667, 0.1667, 0.3797], ["N", 0.3333, 0.5, 0.3797], ["N", 0.5, 0.8333, 0.3797], ["N", 0.5, 0.3333, 0.3797], ["N", 0.6667, 0.6667, 0.3797], ["N", 0.8333, 1.0, 0.3797], ["N", 0.6667, 0.1667, 0.3797], ["N", 0.8333, 0.5, 0.3797], ["N", 0.0, 0.8333, 0.3797], ["N", 1.0, 0.3333, 0.3797], ["H", 0.3333, 1.0, 0.357], ["H", 0.1667, 0.1667, 0.357], ["H", 0.3333, 0.5, 0.357], ["H", 0.5, 0.8333, 0.357], ["H", 0.6667, 0.6667, 0.357], ["H", 0.6667, 0.1667, 0.357], ["H", 0.8333, 0.5, 0.357], ["H", 0.0, 0.8333, 0.357], ["H", 1.0, 0.3333, 0.357], ["Ga", 0.0034, 0.5047, 0.9995], ["Ga", 0.1706, 0.8342, 0.001], ["Ga", 0.9954, 0.9965, 0.001], ["Ga", 0.163, 0.3256, 0.9986], ["Ga", 0.3326, 0.6635, 0.9989], ["Ga", 0.3276, 0.1624, 0.9974], ["Ga", 0.4975, 0.4977, 0.0094], ["Ga", 0.6672, 0.8412, 0.0011], ["Ga", 0.503, 0.0059, 0.0002], ["Ga", 0.6717, 0.3354, 0.9999], ["Ga", 0.8311, 0.6665, 0.9991], ["Ga", 0.8366, 0.1731, 0.9998], ["N", 0.1699, 0.6661, 0.0148], ["N", 0.3357, 0.0048, 0.0144], ["N", 0.1665, 0.1635, 0.0143], ["N", 0.3288, 0.4953, 0.0145], ["N", 0.4964, 0.8341, 0.014], ["N", 0.4984, 0.3294, 0.0132], ["N", 0.6642, 0.6689, 0.0146], ["N", 0.8335, 0.005, 0.0151], ["N", 0.6692, 0.1698, 0.015], ["N", 0.8342, 0.5021, 0.0143], ["N", 0.999, 0.8308, 0.0143], ["N", 0.0045, 0.3377, 0.0139], ["Ga", 0.1668, 0.6663, 0.0578], ["Ga", 0.3337, 0.0007, 0.0576], ["Ga", 0.1671, 0.1664, 0.0575], ["Ga", 0.3297, 0.4995, 0.0586], ["Ga", 0.4988, 0.8336, 0.0575], ["Ga", 0.4995, 0.3294, 0.0583], ["Ga", 0.6691, 0.6694, 0.0588], ["Ga", 0.834, 0.0017, 0.0581], ["Ga", 0.6673, 0.1666, 0.0579], ["Ga", 0.8341, 0.5005, 0.0575], ["Ga", 0.0002, 0.8331, 0.0576], ["Ga", 0.0005, 0.3341, 0.0574], ["N", 0.0, 0.5, 0.0722], ["N", 0.1667, 0.8333, 0.0722], ["N", 0.0, 0.0, 0.0722], ["N", 0.1667, 0.3333, 0.0722], ["N", 0.3333, 0.6667, 0.0722], ["N", 0.3333, 0.1667, 0.0722], ["N", 0.5, 0.5, 0.0722], ["N", 0.6667, 0.8333, 0.0722], ["N", 0.5, 0.0, 0.0722], ["N", 0.6667, 0.3333, 0.0722], ["N", 0.8333, 0.6667, 0.0722], ["N", 0.8333, 0.1667, 0.0722], ["Ga", 0.0, 0.5, 0.1158], ["Ga", 0.1667, 0.8333, 0.1158], ["Ga", 0.0, 0.0, 0.1158], ["Ga", 0.1667, 0.3333, 0.1158], ["Ga", 0.3333, 0.6667, 0.1158], ["Ga", 0.3333, 0.1667, 0.1158], ["Ga", 0.5, 0.5, 0.1158], ["Ga", 0.6667, 0.8333, 0.1158], ["Ga", 0.5, 0.0, 0.1158], ["Ga", 0.6667, 0.3333, 0.1158], ["Ga", 0.8333, 0.6667, 0.1158], ["Ga", 0.8333, 0.1667, 0.1158], ["N", 0.1667, 0.6667, 0.1301], ["N", 0.3333, 1.0, 0.1301], ["N", 0.1667, 0.1667, 0.1301], ["N", 0.3333, 0.5, 0.1301], ["N", 0.5, 0.8333, 0.1301], ["N", 0.5, 0.3333, 0.1301], ["N", 0.6667, 0.6667, 0.1301], ["N", 0.8333, 1.0, 0.1301], ["N", 0.6667, 0.1667, 0.1301], ["N", 0.8333, 0.5, 0.1301], ["N", 0.0, 0.8333, 0.1301], ["N", 1.0, 0.3333, 0.1301], ["Ga", 0.1667, 0.6667, 0.1737], ["Ga", 0.3333, 1.0, 0.1737], ["Ga", 0.1667, 0.1667, 0.1737], ["Ga", 0.3333, 0.5, 0.1737], ["Ga", 0.5, 0.8333, 0.1737], ["Ga", 0.5, 0.3333, 0.1737], ["Ga", 0.6667, 0.6667, 0.1737], ["Ga", 0.8333, 1.0, 0.1737], ["Ga", 0.6667, 0.1667, 0.1737], ["Ga", 0.8333, 0.5, 0.1737], ["Ga", 0.0, 0.8333, 0.1737], ["Ga", 1.0, 0.3333, 0.1737], ["N", 0.0, 0.5, 0.188], ["N", 0.1667, 0.8333, 0.188], ["N", 0.0, 0.0, 0.188], ["N", 0.1667, 0.3333, 0.188], ["N", 0.3333, 0.6667, 0.188], ["N", 0.3333, 0.1667, 0.188], ["N", 0.5, 0.5, 0.188], ["N", 0.6667, 0.8333, 0.188], ["N", 0.5, 0.0, 0.188], ["N", 0.6667, 0.3333, 0.188], ["N", 0.8333, 0.6667, 0.188], ["N", 0.8333, 0.1667, 0.188], ["Ga", 0.0, 0.5, 0.2317], ["Ga", 0.1667, 0.8333, 0.2317], ["Ga", 0.0, 0.0, 0.2317], ["Ga", 0.1667, 0.3333, 0.2317], ["Ga", 0.3333, 0.6667, 0.2317], ["Ga", 0.3333, 0.1667, 0.2317], ["Ga", 0.5, 0.5, 0.2317], ["Ga", 0.6667, 0.8333, 0.2317], ["Ga", 0.5, 0.0, 0.2317], ["Ga", 0.6667, 0.3333, 0.2317], ["Ga", 0.8333, 0.6667, 0.2317], ["Ga", 0.8333, 0.1667, 0.2317], ["N", 0.1667, 0.6667, 0.2459], ["N", 0.3333, 1.0, 0.2459], ["N", 0.1667, 0.1667, 0.2459], ["N", 0.3333, 0.5, 0.2459], ["N", 0.5, 0.8333, 0.2459], ["N", 0.5, 0.3333, 0.2459], ["N", 0.6667, 0.6667, 0.2459], ["N", 0.8333, 1.0, 0.2459], ["N", 0.6667, 0.1667, 0.2459], ["N", 0.8333, 0.5, 0.2459], ["N", 0.0, 0.8333, 0.2459], ["N", 1.0, 0.3333, 0.2459], ["H", 0.3333, 1.0, 0.2687], ["H", 0.1667, 0.1667, 0.2687], ["H", 0.3333, 0.5, 0.2687], ["H", 0.5, 0.8333, 0.2687], ["H", 0.6667, 0.6667, 0.2687], ["H", 0.6667, 0.1667, 0.2687], ["H", 0.8333, 0.5, 0.2687], ["H", 0.0, 0.8333, 0.2687], ["H", 1.0, 0.3333, 0.2687], ["O", 0.1882, 0.1455, 0.7741], ["Hf", 0.0121, 0.2397, 0.8699], ["Hf", 0.1218, 0.1118, 0.9312], ["O", 0.1958, 0.2672, 0.9003], ["O", 0.3961, 0.3441, 0.8209], ["O", 0.6836, 0.8191, 0.6653], ["O", 0.334, 0.5155, 0.7873], ["O", 0.188, 0.392, 0.8514], ["Y", 0.0395, 0.723, 0.8177], ["Y", 0.3673, 0.8331, 0.9334], ["O", 0.0934, 0.9393, 0.9063], ["O", 0.6697, 0.333, 0.9587], ["O", 0.2175, 0.6986, 0.7924], ["O", 0.6449, 0.6271, 0.7796], ["Y", 0.5832, 0.1737, 0.8661], ["Y", 0.2181, 0.4628, 0.9251], ["O", 0.5521, 0.8386, 0.9063], ["Hf", 0.8509, 0.4871, 0.6929], ["O", 0.7295, 0.7124, 0.8976], ["O", 0.3385, 0.1811, 0.668], ["O", 0.2021, 0.3647, 0.666], ["Hf", 0.4978, 0.5445, 0.8107], ["O", 0.8442, 0.2207, 0.8473], ["O", 0.4956, 0.1743, 0.7171], ["Hf", 0.8358, 0.1784, 0.7481], ["O", 0.9317, 0.07, 0.9029], ["O", 0.6683, 0.8491, 0.9607], ["O", 0.4147, 0.0238, 0.9042], ["O", 0.978, 0.7954, 0.7761], ["O", 0.0002, 0.5177, 0.9585], ["Hf", 0.396, 0.8801, 0.8114], ["O", 0.1878, 0.7507, 0.9044], ["Y", 0.9927, 0.9736, 0.7506], ["O", 0.0287, 0.5269, 0.8356], ["O", 0.2154, 0.5179, 0.7266], ["O", 0.5133, 0.0269, 0.9592], ["O", 0.7161, 0.3793, 0.8452], ["Hf", 0.7383, 0.5308, 0.8738], ["O", 0.0003, 0.9993, 0.6652], ["O", 0.6762, 0.0258, 0.7261], ["O", 0.8419, 0.2009, 0.9595], ["O", 0.0036, 0.3619, 0.9058], ["Hf", 0.809, 0.6234, 0.7569], ["Hf", 0.5092, 0.189, 0.9333], ["O", 0.3422, 0.6409, 0.9581], ["Hf", 0.659, 0.1387, 0.6911], ["O", 0.3409, 0.671, 0.6661], ["Hf", 0.5554, 0.7206, 0.8721], ["Y", 0.9181, 0.8967, 0.8688], ["O", 0.6735, 0.4972, 0.7186], ["O", 0.3411, 0.3435, 0.7188], ["O", 0.5475, 0.3354, 0.8997], ["Y", 0.2036, 0.3483, 0.7566], ["Y", 0.3844, 0.3545, 0.8722], ["O", 0.5086, 0.5041, 0.6689], ["Hf", 0.3388, 0.5341, 0.6919], ["Hf", 0.8609, 0.3741, 0.8144], ["O", 0.6903, 0.1905, 0.9104], ["Y", 0.2189, 0.1187, 0.8206], ["O", 0.3378, 0.014, 0.7981], ["Hf", 0.6896, 0.687, 0.691], ["Hf", 0.4953, 0.3348, 0.6961], ["O", 0.3271, 0.1618, 0.9544], ["Y", 0.6182, 0.66, 0.9379], ["Y", 0.336, 0.0772, 0.7521], ["O", 0.5195, 0.6627, 0.7158], ["O", 0.0097, 0.0959, 0.8418], ["O", 0.0488, 0.3829, 0.79], ["O", 0.9522, 0.6091, 0.7287], ["O", 0.3025, 0.8772, 0.7337], ["O", 0.0127, 0.1862, 0.732], ["O", 0.9834, 0.4867, 0.6664], ["O", 0.7188, 0.8598, 0.8491], ["O", 0.5458, 0.8639, 0.7897], ["Y", 0.0084, 0.7207, 0.9325], ["O", 0.1409, 0.8009, 0.6644], ["O", 0.8044, 0.1546, 0.6657], ["Y", 0.6257, 0.8213, 0.7501], ["O", 0.8814, 0.6851, 0.8524], ["O", 0.8513, 0.5208, 0.9082], ["O", 0.4933, 0.0101, 0.6663], ["O", 0.8021, 0.7856, 0.7298], ["Y", 0.1622, 0.667, 0.744], ["Y", 0.7402, 0.023, 0.9286], ["O", 0.9864, 0.9963, 0.9608], ["O", 0.1703, 0.3029, 0.9581], ["O", 0.4318, 0.547, 0.9043], ["O", 0.8255, 0.0022, 0.772], ["O", 0.1035, 0.917, 0.8443], ["O", 0.6614, 0.3247, 0.6696], ["O", 0.1899, 0.8285, 0.9612], ["O", 0.5765, 0.5517, 0.8541], ["O", 0.8124, 0.6276, 0.6675], ["O", 0.3519, 0.1336, 0.8608], ["Hf", 0.2389, 0.9228, 0.8767], ["O", 0.8051, 0.6637, 0.959], ["Y", 0.7453, 0.0221, 0.8167], ["Y", 0.13, 0.1681, 0.6897], ["Y", 0.2898, 0.9581, 0.6882], ["O", 0.809, 0.3057, 0.7191], ["O", 0.8519, 0.5219, 0.7898], ["O", 0.5529, 0.0045, 0.8391], ["O", 0.2631, 0.8061, 0.8461], ["Hf", 0.1978, 0.5259, 0.8185], ["Hf", 0.8564, 0.365, 0.9313], ["O", 0.1678, 0.025, 0.7198], ["O", 0.4179, 0.6547, 0.837], ["O", 0.7603, 0.2049, 0.7872]]}, "definitions": "The barrier for holes is the channel's valence edge less the insulator's, and that for electrons is the insulator's conduction edge less the channel's. By our own rule, the glass's valence edge passes over one filled level for every 20 anions, which in oxides usually puts it 0.2 to 0.7 eV under the highest, and with nitrogen can put it further. Its conduction edge passes over up to as many empty levels that are spread over fewer than ten atoms.", "run_times": ["r²SCAN and HSE06 on the channel's crystal (4 atoms): 11 s on 16 vCPUs (Intel Xeon).", "melt, quench and vibrations of the glass with PET-MAD, 6 runs (99 atoms): 831 to 927 s each on 4 vCPUs (Intel Xeon).", "r²SCAN relaxation of the glass in the DFT code, 6 runs (99 atoms): 112 to 301 s each on 16 vCPUs (AMD EPYC, Intel Xeon).", "levels of the glass in the DFT code, once with HSE06 and twice with dielectric-dependent PBE0, 6 runs (99 atoms): 342 to 863 s each on 16 vCPUs (AMD EPYC, Intel Xeon).", "melt and quench of the insulator on the channel with PET-MAD, 10 runs (276 atoms): 702 to 2,111 s each on 16 vCPUs (AMD EPYC, Intel Xeon).", "r²SCAN relaxation of the stack in the DFT code, 10 runs (366 atoms): 474 to 1,576 s each on 16 vCPUs (AMD EPYC, Intel Xeon)."]}